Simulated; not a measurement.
{"material": "amorphous Ga₀.₇Al₀.₃O₁.₅ on Ge", "family": "amorphous insulators on silicon, germanium and other cubic channels", "design": {"channel": "Ge", "host": "Ga", "guest": "Al", "share": 0.3, "nitrogen": 0}, "what": "one cell of amorphous Ga₀.₇Al₀.₃O₁.₅", "formula": "Al15Ga35O75", "method": "Quenched from the melt with the learned potential PET-MAD, which also gave the vibrations, and relaxed with its cell in r²SCAN (our DFT code). The gap with vibrations is from one snapshot, so its difference from the gap at rest is noisy. A gap is at Γ. It passes over one filled level for every 20 anions, and up to as many empty ones that are spread over fewer than ten atoms. The optical permittivity is from r²SCAN in VASP.", "check_against_measurements": {"summary": "This method failed its check, against internal photoemission from one group on 12 channels and photoemission from seven groups on silicon. Between channels, a change in the insulator's conduction edge over the channel's valence edge was 0.68 eV off (root mean square), where 0.5 was allowed and predicting no change gives 0.70. A change of insulator was 0.69 eV off for electrons, against 0.64, and 0.87 for holes, against 0.92. Without silica, both were about twice as far off as predicting no change. Against internal photoemission, the conduction edges of insulators other than silica lay 0.5 eV too low on silicon, on average, and 0.5 eV too high on germanium. Barriers for holes were 0.7 eV too high on average, and Al₂O₃'s and HfO₂'s on silicon 0.9 to 2.3 eV too high. Nine of the alloy channels weren't compared, SiGe among them. The channel's gap, which the barrier for electrons subtracts, is unchecked, as are the density, the permittivity and the bonds.", "properties": {}}, "caveats": ["By our own rule, a cell is partly crystallised if its cations' strongest Bragg peak is over half a perfect crystal's. Glassy ones have 0.15 to 0.4 of it, and some lie between.", "The hybrid's gaps of these glasses can miss those of real films by about 2 eV either way. Silica's is 9.9 eV against a measured 8.9 (Afanas'ev and Stesmans, 2000)."], "quench_ps": 14.4, "partly_crystallised": false, "density_g_cm3": 4.596, "optical_permittivity_zz": 3.252, "gap_ev": {"r2scan": 2.983, "hse06": 4.13, "dielectric_dependent_pbe0": 5.454, "dielectric_dependent_pbe0_with_vibrations": 5.251}, "cations": {"Al": {"anions_around": 4.6, "median_bond_angstrom": 1.805}, "Ga": {"anions_around": 4.514, "median_bond_angstrom": 1.892}}, "largest_force_left_ev_angstrom": 0.036, "structure_from_learned_potential": {"lattice_angstrom": [[11.374, 0.0, 0.0], [0.0, 11.374, 0.0], [0.0, 0.0, 11.374]], "sites_fractional": [["O", 0.1598, 0.791, 0.2532], ["O", 0.9513, 0.9108, 0.9175], ["O", 0.5846, 0.4354, 0.2569], ["O", 0.3745, 0.4336, 0.4112], ["Al", 0.5794, 0.3979, 0.8216], ["O", 0.7831, 0.4509, 0.4598], ["Ga", 0.5266, 0.0947, 0.8059], ["O", 0.6839, 0.181, 0.0902], ["Al", 0.4948, 0.7373, 0.0888], ["O", 0.3439, 0.6882, 0.4253], ["O", 0.9912, 0.6058, 0.6303], ["O", 0.7644, 0.9158, 0.2979], ["Ga", 0.1119, 0.5068, 0.6785], ["O", 0.3703, 0.3128, 0.6128], ["Ga", 0.703, 0.6333, 0.9286], ["O", 0.2858, 0.9094, 0.9147], ["Al", 0.4627, 0.4214, 0.5445], ["Al", 0.5284, 0.8019, 0.8256], ["Al", 0.8592, 0.8607, 0.0283], ["Al", 0.0115, 0.7542, 0.5513], ["Ga", 0.5454, 0.9078, 0.5943], ["Ga", 0.7472, 0.0725, 0.2069], ["Ga", 0.2946, 0.4197, 0.0204], ["Ga", 0.413, 0.0822, 0.271], ["O", 0.931, 0.826, 0.6733], ["Ga", 0.0478, 0.0899, 0.1344], ["Ga", 0.7716, 0.1244, 0.9618], ["O", 0.0865, 0.136, 0.9792], ["Al", 0.0682, 0.4651, 0.2163], ["O", 0.7099, 0.4853, 0.8591], ["O", 0.168, 0.5247, 0.3216], ["Ga", 0.5757, 0.4674, 0.0962], ["O", 0.4171, 0.5689, 0.6183], ["O", 0.9278, 0.5177, 0.9809], ["Ga", 0.3747, 0.1583, 0.5547], ["O", 0.5708, 0.0366, 0.2588], ["Ga", 0.855, 0.5853, 0.1242], ["Al", 0.2979, 0.6934, 0.582], ["O", 0.7091, 0.926, 0.6278], ["O", 0.7519, 0.6419, 0.6304], ["O", 0.4694, 0.0934, 0.9605], ["O", 0.4295, 0.2246, 0.1784], ["Ga", 0.491, 0.7025, 0.3791], ["Ga", 0.1, 0.9697, 0.9285], ["O", 0.1178, 0.935, 0.0933], ["O", 0.3441, 0.7415, 0.1007], ["O", 0.9455, 0.3852, 0.2588], ["O", 0.0725, 0.9129, 0.5269], ["O", 0.5186, 0.8535, 0.9859], ["O", 0.1139, 0.7069, 0.9896], ["O", 0.0839, 0.4371, 0.8253], ["Al", 0.0661, 0.7554, 0.1329], ["Ga", 0.196, 0.6768, 0.356], ["O", 0.4308, 0.4449, 0.8164], ["O", 0.5345, 0.2522, 0.778], ["O", 0.5673, 0.6165, 0.0239], ["O", 0.3142, 0.9447, 0.3547], ["O", 0.7459, 0.4648, 0.0915], ["O", 0.9137, 0.0953, 0.6668], ["Ga", 0.3021, 0.9583, 0.7527], ["O", 0.5814, 0.3375, 0.4766], ["Ga", 0.6929, 0.519, 0.3447], ["Ga", 0.2771, 0.7239, 0.959], ["Ga", 0.9743, 0.249, 0.6173], ["O", 0.0097, 0.6098, 0.1792], ["Ga", 0.7752, 0.7908, 0.6942], ["O", 0.4345, 0.1901, 0.3937], ["O", 0.1932, 0.2957, 0.3324], ["Al", 0.2186, 0.4152, 0.4222], ["O", 0.4023, 0.4494, 0.1344], ["O", 0.5632, 0.3521, 0.9798], ["O", 0.7131, 0.1955, 0.5775], ["O", 0.9313, 0.8249, 0.1651], ["O", 0.2654, 0.554, 0.926], ["O", 0.3129, 0.86, 0.6136], ["O", 0.9924, 0.2089, 0.4525], ["Ga", 0.2285, 0.9398, 0.4923], ["O", 0.7782, 0.9889, 0.0573], ["Ga", 0.531, 0.2118, 0.0549], ["Ga", 0.8915, 0.2505, 0.3228], ["Ga", 0.8534, 0.778, 0.3033], ["Ga", 0.5901, 0.612, 0.6136], ["O", 0.5397, 0.7571, 0.6654], ["O", 0.8608, 0.3703, 0.6421], ["O", 0.5827, 0.5903, 0.4473], ["Al", 0.2212, 0.9366, 0.2238], ["Ga", 0.0116, 0.9695, 0.6685], ["O", 0.7707, 0.6362, 0.2615], ["Al", 0.7109, 0.3526, 0.571], ["O", 0.5178, 0.0657, 0.5532], ["O", 0.1419, 0.4184, 0.5521], ["Al", 0.4042, 0.9597, 0.0085], ["O", 0.1372, 0.0697, 0.2714], ["O", 0.227, 0.6218, 0.7075], ["O", 0.6845, 0.7638, 0.8324], ["Al", 0.3534, 0.5719, 0.7852], ["Ga", 0.7557, 0.0754, 0.6733], ["O", 0.918, 0.7276, 0.4351], ["Ga", 0.6086, 0.8917, 0.3074], ["O", 0.2705, 0.2959, 0.9082], ["O", 0.1398, 0.4304, 0.0795], ["Ga", 0.605, 0.1762, 0.4437], ["O", 0.7387, 0.182, 0.3394], ["O", 0.2252, 0.1058, 0.5085], ["Ga", 0.1071, 0.2672, 0.868], ["O", 0.137, 0.975, 0.768], ["Ga", 0.4342, 0.3577, 0.2785], ["O", 0.6931, 0.0762, 0.8243], ["O", 0.4854, 0.941, 0.763], ["O", 0.803, 0.7127, 0.0248], ["Ga", 0.819, 0.3989, 0.9588], ["O", 0.3464, 0.9947, 0.1458], ["O", 0.4021, 0.7091, 0.8428], ["Ga", 0.8635, 0.5309, 0.5787], ["Al", 0.136, 0.1702, 0.3936], ["O", 0.6066, 0.446, 0.6591], ["O", 0.5489, 0.8403, 0.4458], ["O", 0.9099, 0.1349, 0.2014], ["Ga", 0.3677, 0.287, 0.7755], ["O", 0.0968, 0.2277, 0.7161], ["O", 0.8604, 0.252, 0.9182], ["O", 0.1555, 0.7072, 0.5091], ["O", 0.5444, 0.7574, 0.2348], ["O", 0.3546, 0.1155, 0.7286], ["Ga", 0.0871, 0.5389, 0.9571]]}, "structure_after_r2scan": {"lattice_angstrom": [[11.547, -0.208, 0.33], [-0.208, 11.151, 0.171], [0.33, 0.171, 11.367]], "sites_fractional": [["O", 0.1541, 0.7917, 0.2555], ["O", 0.9557, 0.9125, 0.9217], ["O", 0.5653, 0.4274, 0.2581], ["O", 0.3688, 0.4413, 0.4114], ["Al", 0.5823, 0.404, 0.8226], ["O", 0.7842, 0.4605, 0.453], ["Ga", 0.5393, 0.0968, 0.805], ["O", 0.6852, 0.1836, 0.0872], ["Al", 0.4875, 0.7296, 0.0906], ["O", 0.3378, 0.681, 0.4242], ["O", 0.9901, 0.6124, 0.6308], ["O", 0.7632, 0.9073, 0.3077], ["Ga", 0.097, 0.5058, 0.6798], ["O", 0.3754, 0.3206, 0.6126], ["Ga", 0.7046, 0.6368, 0.9324], ["O", 0.2873, 0.9097, 0.9161], ["Al", 0.4639, 0.4355, 0.5309], ["Al", 0.5295, 0.8014, 0.8248], ["Al", 0.8593, 0.8618, 0.0348], ["Al", 0.0123, 0.7656, 0.5561], ["Ga", 0.551, 0.9105, 0.589], ["Ga", 0.7445, 0.076, 0.2059], ["Ga", 0.289, 0.4149, 0.0193], ["Ga", 0.4194, 0.0704, 0.2754], ["O", 0.926, 0.8338, 0.6764], ["Ga", 0.0471, 0.0836, 0.1357], ["Ga", 0.7749, 0.1249, 0.9588], ["O", 0.085, 0.1335, 0.9787], ["Al", 0.0615, 0.4722, 0.2196], ["O", 0.7159, 0.4897, 0.8622], ["O", 0.157, 0.5241, 0.3285], ["Ga", 0.5673, 0.4616, 0.0983], ["O", 0.4196, 0.5752, 0.6196], ["O", 0.9279, 0.5209, 0.9885], ["Ga", 0.3758, 0.1635, 0.555], ["O", 0.5734, 0.0265, 0.25], ["Ga", 0.8498, 0.5842, 0.1289], ["Al", 0.2954, 0.6958, 0.5805], ["O", 0.7115, 0.9357, 0.6182], ["O", 0.754, 0.6577, 0.6089], ["O", 0.4745, 0.0925, 0.9581], ["O", 0.4232, 0.2101, 0.1758], ["Ga", 0.4865, 0.6893, 0.3809], ["Ga", 0.1049, 0.9674, 0.9285], ["O", 0.1201, 0.9329, 0.0945], ["O", 0.3388, 0.7204, 0.1035], ["O", 0.9461, 0.3789, 0.2645], ["O", 0.0712, 0.9247, 0.53], ["O", 0.5119, 0.8487, 0.9828], ["O", 0.1165, 0.7079, 0.9929], ["O", 0.0748, 0.4338, 0.8296], ["Al", 0.0649, 0.7614, 0.1347], ["Ga", 0.1945, 0.679, 0.3584], ["O", 0.4351, 0.4493, 0.8205], ["O", 0.5368, 0.2561, 0.7753], ["O", 0.5635, 0.6136, 0.0237], ["O", 0.31, 0.9466, 0.3546], ["O", 0.7383, 0.4626, 0.0964], ["O", 0.9193, 0.1039, 0.6634], ["Ga", 0.3075, 0.9569, 0.7528], ["O", 0.589, 0.349, 0.4802], ["Ga", 0.6773, 0.4978, 0.3455], ["Ga", 0.2787, 0.7189, 0.9611], ["Ga", 0.9913, 0.2667, 0.6094], ["O", 0.0015, 0.613, 0.1853], ["Ga", 0.7701, 0.7983, 0.6886], ["O", 0.4424, 0.1952, 0.3902], ["O", 0.2215, 0.2927, 0.3341], ["Al", 0.2155, 0.4159, 0.4252], ["O", 0.3911, 0.4379, 0.1329], ["O", 0.5622, 0.3509, 0.9793], ["O", 0.7127, 0.2035, 0.5782], ["O", 0.929, 0.8256, 0.1687], ["O", 0.2591, 0.5495, 0.9212], ["O", 0.3179, 0.8597, 0.6146], ["O", 0.0046, 0.2063, 0.4471], ["Ga", 0.2292, 0.9365, 0.4992], ["O", 0.7769, 0.9882, 0.0602], ["Ga", 0.5337, 0.2057, 0.0567], ["Ga", 0.897, 0.2371, 0.3291], ["Ga", 0.8502, 0.7699, 0.3111], ["Ga", 0.5962, 0.6146, 0.6141], ["O", 0.5524, 0.7597, 0.6687], ["O", 0.873, 0.3791, 0.6265], ["O", 0.5712, 0.5763, 0.452], ["Al", 0.2201, 0.9386, 0.2248], ["Ga", 0.015, 0.9801, 0.6776], ["O", 0.7646, 0.6303, 0.2698], ["Al", 0.7212, 0.363, 0.5759], ["O", 0.5165, 0.0672, 0.5451], ["O", 0.1235, 0.409, 0.5532], ["Al", 0.4035, 0.9568, 0.0056], ["O", 0.1383, 0.0705, 0.2678], ["O", 0.2245, 0.6097, 0.7011], ["O", 0.6838, 0.7674, 0.8333], ["Al", 0.3517, 0.5694, 0.7791], ["Ga", 0.765, 0.0831, 0.667], ["O", 0.9257, 0.7156, 0.4389], ["Ga", 0.6099, 0.8811, 0.3038], ["O", 0.2643, 0.2953, 0.9047], ["O", 0.1357, 0.432, 0.0855], ["Ga", 0.6076, 0.1865, 0.4483], ["O", 0.7387, 0.1798, 0.3403], ["O", 0.231, 0.1066, 0.5075], ["Ga", 0.1031, 0.2654, 0.8648], ["O", 0.1421, 0.9664, 0.7666], ["Ga", 0.4062, 0.3411, 0.2801], ["O", 0.7003, 0.0812, 0.8225], ["O", 0.4907, 0.9446, 0.7604], ["O", 0.7988, 0.7138, 0.0305], ["Ga", 0.8172, 0.402, 0.9615], ["O", 0.3514, 0.9822, 0.1462], ["O", 0.3971, 0.711, 0.8361], ["Ga", 0.8712, 0.5603, 0.5438], ["Al", 0.1457, 0.1646, 0.3916], ["O", 0.6202, 0.4547, 0.666], ["O", 0.5411, 0.8318, 0.446], ["O", 0.9105, 0.1255, 0.2058], ["Ga", 0.3734, 0.2869, 0.776], ["O", 0.0984, 0.2232, 0.715], ["O", 0.8685, 0.2575, 0.9197], ["O", 0.1581, 0.7269, 0.5104], ["O", 0.5389, 0.7486, 0.233], ["O", 0.3543, 0.1173, 0.725], ["Ga", 0.0862, 0.5369, 0.96]]}, "run_times": ["r²SCAN and HSE06 on the channel's crystal in our DFT code (8 atoms): 44 s on 16 vCPUs (Intel Xeon).", "melt, quench and vibrations of the glass with PET-MAD, 6 runs (125 atoms): 1,262 to 3,240 s each on 4 vCPUs (AMD EPYC, Intel Xeon).", "r²SCAN relaxation of the glass in our DFT code, 6 runs (125 atoms): 113 to 561 s each on 16 vCPUs (AMD EPYC, Intel Xeon).", "levels of the glass in our DFT code, once with HSE06 and twice with dielectric-dependent PBE0, 6 runs (125 atoms): 274 to 1,217 s each on 16 vCPUs (AMD EPYC, Intel Xeon).", "melt and quench of the insulator on the channel with PET-MAD, 10 runs (254 atoms): 747 to 1,841 s each on 16 vCPUs (AMD EPYC, Intel Xeon).", "r²SCAN relaxation of the stack in our DFT code, 10 runs (254 atoms): 224 to 431 s each on 16 vCPUs (AMD EPYC, Intel Xeon)."]}